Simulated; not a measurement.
{"formula": "Ca3Mg2Pt3In", "space_group": "Amm2", "property": "optical response and colour of a metal", "method": {"name": "r²SCAN", "program": "dft", "known_error": "In our tests on 21 metals, its reflectance near 633 nm missed the measured one by 4 percentage points in the median, but by 19 to 28 in copper, TiN and AuAl₂, and in an earlier test by 38 in VN."}, "notes": ["The spectrum is that of independent particles, without local fields or spin–orbit coupling. The free electrons' damping isn't calculated, but taken as 0.1 eV. The transitions between bands are smeared by 0.1 eV, and their lifetimes, which would smooth peaks and dips, are left out.", "A reflectance is a flat surface's at normal incidence, and the colour is that of its mirror reflection in daylight. They and ε are means over polarisations. The film is free-standing and has that mean ε, and the sunlight is AM1.5G. The sphere is far smaller than the wavelength, and a value for a range is a mean over photon energy. The dip is the lowest clear local minimum from 390 to 750 nm, and its place is only rough.", "The lowest plasmon is taken as the first energy at which ε₁ rises through zero with an ε₂ under 2, or under 5 if that zero is sharp. The strongest peak of energy loss can lie far higher. Over 8 eV ε₁ often grazes zero, so the plasmon can be many eV wide, and another zero could have counted. Its energy hasn't been tested against measurement."], "structure": {"cell": {"a": 4.238, "b": 12.652, "c": 7.329}, "sites": [["Ca", "2a", 0, 0, 0], ["Ca", "4d", 0, 0.2058, 0.3788], ["Mg", "4e", 0.5, 0.1224, 0.7097], ["Pt", "2a", 0, 0, 0.5886], ["Pt", "4e", 0.5, 0.1687, 0.0844], ["In", "2b", 0.5, 0, 0.3376]], "relaxed_in": "r²SCAN", "starting_structure": "a calculated one, made by putting other elements into a structure from the Materials Project or the Crystallography Open Database and relaxing it with the learned potential PET-OMat"}, "values": {"unscreened_plasma_energy_of_free_electrons_eV": 4.25, "least_unscreened_plasma_energy_over_polarisations_eV": 3.82, "polarisation_of_plasmon_and_onset": "along c", "lowest_plasmon_eV": 10.29, "interband_onset_eV": null, "reflectance_percent": {"450 nm": 45, "550 nm": 65, "633 nm": 63, "650 nm": 62}, "permittivity_at_633_nm": {"ε1": -9.4, "ε2": 16}, "dip_in_reflectance": {"wavelength_nm": 420, "reflectance_percent": 38}, "interband_ε2": {"0.5 eV": 65, "0.75 eV": 39, "1 eV": 27, "1.25 eV": 25, "1.5 eV": 25, "2 eV": 15, "3 eV": 7.9, "5 eV": 4.1}, "plasmonic_quality_−ε1/ε2_at_633_nm": 0.58, "colour_CIELAB": {"L*": 84, "a*": -6, "b*": 16, "C*": 17}, "sunlight_absorbed_by_an_opaque_piece_percent": 37, "daylight_through_a_10_nm_film_percent": 34, "width_of_hyperbolic_range_eV": 0.0, "absorption_of_a_small_sphere_in_water_um2_per_um3": {"400 to 700 nm": 27, "700 to 1350 nm": 5.6}, "mean_interband_ε2_from_800_to_2500_nm": 33}, "ground_state": {"method": "r²SCAN", "program": "dft", "energy_above_hull_meV_per_atom": 11, "magnetic_order": "none"}, "notes_on_the_results": {"notes": ["The free electrons' plasma energy is 4.25 eV (3.8 along a, 4.4 along b and 4.4 along c). The plasmon is given for light polarised along c, where the crystal conducts best. That polarisation's ε₁ first rises through zero at 7.84 eV, but with an ε₂ of 2.3 that is too damped to count as a plasmon. With such a loss a zero counts only if its width is under a fifth of its energy, and this one's width is more than that energy. The lowest zero that is sharp, or has little loss, is the plasmon at 10.29 eV.", "Up to 8 eV, the mean ε₂ of the transitions between bands has local peaks of 9.1 at 3.3 eV and 3.8 at 6.1 eV. For light polarised along c, the ε₂ of the transitions between bands is already over 1 at 0.3 eV, the lowest energy that is looked at, so no onset is given. A clear window, in which it stays under 1 just above the plasmon, is looked for only where the plasmon lies under 5 eV.", "At 633 nm, by axis, ε is −2.5 + 14i along a, −13 + 19i along b and −13 + 16i along c. Depending on the polarisation, it reflects 52% along a, 69% along b and 69% along c, a contrast of 17 points.", "Between 0.5 and 5 eV, a small sphere of it in water absorbs with its most prominent peak at 2.74 eV, where its cross-section for each volume is 50 μm² per μm³ and ε is −3.6 + 4.5i for the polarisation that absorbs most. By 5 eV that cross-section has risen further, to 116. The sphere's plasmon needs ε₁ near −3.5 and a small ε₂.", "From 2.64 eV to 3.21 eV, ε₁ is negative for one polarisation and positive for another, and that is the widest of several such stretches. But to count as hyperbolic it has to be larger in size than ε₂ in both, and no such range is 0.05 eV wide. Within that stretch it comes nearest at 2.86 eV, where ε is 2.6 + 8.6i along a, −1.8 + 5.7i along b and −1.6 + 5.2i along c."]}, "run_times": {"this_property": ["r²SCAN single point with independent-particle optics (9 atoms, 300 k-points, 150-point k-mesh for the optics, 147 bands, k·p interpolation between the k-points): 1.8 min on 4 vCPUs (AMD EPYC)."]}}